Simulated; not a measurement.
{"formula": "Li2CuNiF6", "space_group": "P2_1/c", "property": "a calculation that gave no result", "of": {"calculation": "magnetocrystalline anisotropy", "settings": {"functional": "r2SCAN", "self-consistent": false}}, "method": {"name": "magnetocrystalline anisotropy, for the crystal as relaxed in r²SCAN+U (U = 3 eV on Cu and 2.4 eV on Ni)", "program": "dft"}, "notes": ["The remaining notes are on the crystal's structure and ground state.", "In our tests on five chlorides and bromides, the gap in r²SCAN with a U was up to 1.5 eV too narrow. We have tested no fluoride, whose gap may be several eV too narrow.", "r²SCAN+U can choose the wrong magnetic order, or give one to a crystal that really has none.", "Where Cu is beyond divalent, the gap and the moments can be false: r²SCAN with a U gave both to LaCuO₃, whose films are paramagnetic metals (Wang et al., arXiv:2504.07369, 2025)."], "caution": "The crystal's structure or ground state is in some doubt; see the notes after the results.", "structure": {"cell": {"a": 4.993, "b": 5.13, "c": 9.191, "beta": 121.53}, "sites": [["Li", "4e", 0.2482, 0.0341, 0.7396], ["Cu", "2a", 0, 0, 0], ["Ni", "2d", 0.5, 0, 0.5], ["F", "4e", 0.0956, 0.1792, 0.436], ["F", "4e", 0.2377, 0.6728, 0.4127], ["F", "4e", 0.4102, 0.1062, 0.2694]], "relaxed_in": "r²SCAN+U (U = 3 eV on Cu and 2.4 eV on Ni)", "starting_structure": "a calculated one from the Alexandria database"}, "ground_state": {"method": "r²SCAN+U", "program": "dft", "energy_above_hull_meV_per_atom": 23, "magnetic_order": "antiferromagnetic", "kind_of_order_is_decided_in_this_method": false}, "notes_on_the_results": {"notes": ["The anisotropy is not settled, since the spins' response to spin–orbit coupling comes out unstable. An unstable response may be the method's fault, or the calculated collinear order may be no minimum.", "The remaining notes are on the crystal's structure and ground state.", "The magnetic order is undecided, since the lowest states are too close to rank with confidence.", "The gap depends on the order: in r²SCAN+U and on the same k-points, another state, with a net moment of 1.0 μB per formula unit, has a gap that is 0.16 eV narrower."]}, "run_times": {"this_calculation": ["r²SCAN single point with force-theorem magnetic anisotropy, stopped by an error, 3 runs (20 atoms, 60 k-points, spin-polarised): 57 to 72 s each on 16 vCPUs (Intel Xeon), summing to 3.2 min."]}}